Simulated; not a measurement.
{"step": "Mo(PhMe)2* + O* → Mo(cyclo[C(CH2)CHCHCHCHCH])(PhMe)* + OH*", "covered_by": "O*, 16 in the cell, or 9.1 a nm²", "abbreviations": {"PhMe": "toluene, C7H8"}, "face": "Mo(110)", "about": "Part of a network of reactions for the thermal atomic layer deposition of Mo on itself. The slab was cut from the crystal at rev-vdW-DF2's lattice (a = 3.149 Å), and is 6.7 Å thick, with its lowest 50% of atoms held. In rev-vdW-DF2's tests of this slab with Cl, CO and an adatom, a finer k-mesh than the energies' moved an energy of adsorption by up to 0.03 eV (1.5%), a wider cell (where the site was the same) by 0.02 eV (0.8%), and more held layers by 0.02 eV (0.9%), where the percentages are of those energies' mean size. ", "method": "Plane-wave PAW DFT in our DFT code. rev-vdW-DF2 made the structures and vibrations, from starts that learned potentials proposed, and r²SCAN+rVV10, optB88-vdW and RPBE are single points on those structures. optB88-vdW is close kin to rev-vdW-DF2, so their agreement shows little. RPBE has no dispersion, so it binds large fragments too weakly, to the slab and to each other. A star marks what is adsorbed. Energies are electronic, with no zero-point energy unless they say so. PET-MAD ran with D3 dispersion. The slab is Mo100, with its lowest 50 atoms held, in a cell of 1.75 nm² by 27.5 Å, with a dipole correction. Its k-mesh is 2×2 shifted for structures and 3×3 for energies, which are extrapolated from a Gaussian smearing of 0.2 eV. Each energy had a search for lower electronic states. rev-vdW-DF2's also tested for a magnet, and the other methods have spin only where it found one. In a bond or a structure the slab's atoms are marked (s) and the layer's (l), and z is from the slab's highest atom under the layer alone. Atoms count as bonded within 1.22 times the sum of their covalent radii plus 0.1 Å, and hollows of different stacking aren't told apart. Wavenumbers are with the slab held still, so by the reduced mass the stretch of a bond to one of its atoms is too low, by up to about half where that atom is much the lighter. The layer is held still too, so the stretch of a heavy atom's bond to one of its light atoms can be several times too low. The layer's copies are spectators, and whatever the equation names is added to them. Every structure has that same count, which stay whole on the slab but are arranged anew, and its energy is taken against the layer alone, as its own search arranged it, which needn't be the lowest way. What is added can squeeze the spectators into the rest of a small cell, which can cost more than on a wide face at this coverage. Only a metal atom that is added, bare or in a complex, may bond to spectators, and not if one of its ligands is their like. Any other bond to one counts as another species, and so as another step. Whether such a layer would form, or last at a process's temperature, isn't tested here. Each reactant and product is at its lowest found, in a cell of its own with the whole layer. But Mo(PhMe)2* was sought by landing the free molecule, so a lower form may lie behind a barrier. A path may pass through such a form, and the values still count from the given one.", "the_layer_alone_in_rev-vdW-DF2": {"copies_by_their_bonds": {"O to 3 Mo": 15, "O to 4 Mo": 1}}, "search": "The learned potential PET-MAD began 18 scans and 40 guesses with the bonds half made, tried tops in 64 further arrangements of the spectators, and refined the lowest. DFT tried 2 of its lowest paths, and a lower one may exist. Moves between sites, of the spectators too, are taken to be faster than the step.", "known_errors": ["Against 15 barriers of small molecules on Ru, Rh, Ir and NiAl, derived from measurements (three are those of functionals that match molecular beams, one of them RPBE), the mean absolute error was 0.41 eV (46% of the mean size) in rev-vdW-DF2, 0.50 (55%) in r²SCAN+rVV10, 0.35 (39%) in optB88-vdW and 0.16 (18%) in RPBE. On average rev-vdW-DF2 put the 7 from the gas 0.56 eV (77%) too low, the 5 splittings on the surface 0.29 eV (31%) too low and the 3 recombinations 0.28 eV (22%) too high. In rev-vdW-DF2, 29 differences between them of over 0.2 eV (0.87 on average) were 58% off, and 86% had the right sign. So rev-vdW-DF2 missed our pass mark (0.2 eV and 25%, with differences under 50% off and 85% right in sign). RPBE met it. Trends between faces are barely tested. No measured case had a halogen, a precursor or a large ligand, or was on Mo or a silicide.", "In all 26 whole reactions that were checked against tabulated enthalpies (of metal halides, carbonyls and RuO₄), all four methods put the way from the gaseous precursor to the film too far uphill, by a mean 1.6 to 1.9 eV a molecule (47% to 57% of the mean size). Their spread doesn't show this error, and how it's shared among the steps is unknown.", "That check is of clean faces. Among spectators only two values were checked, water's binding among O on Ru and CO's barrier to burning among O on Rh (with 0.44 of a layer, against the measured 0.5), and the mean absolute error was 0.18 eV (20% of the mean size) in rev-vdW-DF2, 0.33 (37%) in r²SCAN+rVV10, 0.18 (21%) in optB88-vdW and 0.27 (30%) in RPBE. These are too few for a pass.", "A lower arrangement may exist. A fragment that is no step's reactant has seldom had such a start.", "Of 161 random states and tops on covered faces, a search twice as long from another seed found one lower by over 0.1 eV for 29 (18%), by 1.12 eV at most, and only a higher one for 25. It found one for 1 of the 2 that had none.", "In 14 random cases with no spin in the narrower cells, VASP's r²SCAN+rVV10 gave the saddles' heights over their two ends within 0.008 eV of this program's on average (1.0% of their mean size), and 0.04 eV at worst."], "outcome": "The top is a saddle that was converged on DFT's forces, with a negative curvature along its mode. DFT relaxations from its two sides gave the structures before and after it. Those could stop at 0.05 eV/Å, so either may be a shelf and no true minimum.", "top_above_the_reactants_eV": {"covered": {"rev-vdW-DF2": 1.7, "r²SCAN+rVV10": 1.8, "optB88-vdW": 2.09, "RPBE": 3.03, "range": "1.33 eV, 62% of their mean size (0.39 eV without RPBE)"}, "clean": {"rev-vdW-DF2": 1.22, "r²SCAN+rVV10": 1.27, "optB88-vdW": 1.31, "RPBE": 1.37}}, "rise_of_the_top_from_the_clean_face_eV": {"rev-vdW-DF2": 1.41, "r²SCAN+rVV10": 1.48, "optB88-vdW": 1.35, "RPBE": 1.73, "range": "0.38 eV, 25% of their mean size (0.13 eV without RPBE)", "signs": "agree"}, "rates": {"about": "By transition-state theory, at kT/h over the highest in free energy of the top and the two sides, with no tunnelling, diffusion or count of equivalent paths. Where two fragments meet, a constant is per site, and is to be multiplied by both coverages. The adsorbate's atoms vibrate harmonically on a rigid slab, with imaginary modes and those under 50 cm⁻¹ raised to that, which understates the entropy of what is loosely bound. They leave out the layer's own vibrations and the entropy of its arrangements. The products apart have no energy here, so no rise to them is counted.", "°C": [200, 300, 400], "forward": {"rev-vdW-DF2_zero_point_change_to_the_top_eV": -0.23, "rev-vdW-DF2_prefactor_over_the_top_at_300_°C_per_s": "3.8e+11", "log10_rate_constant_per_s": {"rev-vdW-DF2": [-4.1, -1.3, 0.6], "r²SCAN+rVV10": [-5.2, -2.2, -0.1], "optB88-vdW": [-8.2, -4.7, -2.3], "RPBE": [-18.3, -13.0, -9.3], "range": [14.2, 11.7, 9.9], "range_without_RPBE": [4.1, 3.4, 2.9]}}}, "in_rev-vdW-DF2": {"apart": {"Mo(PhMe)2*": "no bond to the slab", "O*": "O to 3 Mo", "Mo(cyclo[C(CH2)CHCHCHCHCH])(PhMe)*": "Mo to 4 Mo; C to 2 Mo (×2); C to 1 Mo (×5)"}, "along_the_path": {"before": {"eV_against_the_top_on_the_structures_mesh": -0.73, "parting_C2–H4_Å": 1.09, "forming_H4–O32_Å": 2.09, "bonded": "C to 1 Mo (×2); C to 2 Mo (×3); O to 3 Mo"}, "top": {"eV_against_the_top_on_the_structures_mesh": 0.0, "parting_C2–H4_Å": 1.35, "forming_H4–O32_Å": 1.26, "bonded": "C to 2 Mo (×4); C to 1 Mo; O to 3 Mo"}, "after": {"eV_against_the_top_on_the_structures_mesh": -0.42, "parting_C2–H4_Å": 2.09, "forming_H4–O32_Å": 0.99, "bonded": "C to 2 Mo (×3); C to 1 Mo (×2); O to 3 Mo"}}, "at_the_top": {"bonds_to_the_slab_Å": {"C7–Mo(s)": [2.28, 2.69], "C9–Mo(s)": [2.36, 2.55], "C11–Mo(s)": [2.64, 2.69], "C13–Mo(s)": [2.37], "C15–Mo(s)": [2.34, 2.67], "O32–Mo(s)": [2.08, 2.12, 2.13]}, "own_bonds_Å": {"Mo1–C2": 2.53, "C2–H4": 1.35, "Mo1–C6": 2.11, "C2–C6": 1.45, "Mo1–C7": 2.6, "C6–C7": 1.48, "Mo1–C9": 2.64, "C7–C9": 1.54, "Mo1–C11": 2.43, "C9–C11": 1.47, "Mo1–C13": 2.44, "C11–C13": 1.43, "Mo1–C15": 2.69, "C6–C15": 1.5, "C13–C15": 1.48, "Mo1–C21": 2.26, "C17–C21": 1.5, "Mo1–C22": 2.22, "C21–C22": 1.43, "Mo1–C24": 2.21, "C22–C24": 1.44, "Mo1–C26": 2.25, "C24–C26": 1.42, "Mo1–C28": 2.2, "C26–C28": 1.43, "Mo1–C30": 2.23, "C21–C30": 1.43, "C28–C30": 1.44}, "bader_charge_e": -1.24, "bader_charges_e": {"Mo1": 1.2, "C2": -0.27, "C6": -0.23, "C7": -0.3, "C9": -0.29, "C11": -0.24, "C13": -0.25, "C15": -0.29, "C17": 0.04, "C21": -0.1, "C22": -0.15, "C24": -0.13, "C26": -0.12, "C28": -0.14, "C30": -0.15, "O32": -1.09}, "work_function_eV": {"the_layer_alone": 5.62, "with_it": 4.19}, "wavenumbers_cm-1": "1198i 27 38 46 78 89 100 132 176 182 190 195 245 263 302 314 321 329 353 370 383 404 414 432 440 464 475 516 524 531 587 595 617 633 668 731 771 790 793 797 813 822 845 855 881 884 887 911 917 941 956 967 972 990 1002 1014 1022 1034 1109 1113 1118 1165 1183 1192 1232 1253 1267 1273 1285 1339 1354 1363 1366 1372 1385 1414 1416 1431 1437 1456 1468 2939 2968 2996 3003 3019 3024 3046 3082 3093 3094 3096 3101 3103 3106 3112", "to_the_nearest_spectators_Å": ["H12–O(l) 2.27", "H14–O(l) 2.28", "H16–O(l) 2.33"], "structure_Å": "Mo1 0.00 0.00 4.09; C2 2.15 -1.12 3.38; H3 2.79 -0.43 3.94; H4 2.98 -1.52 2.38; H5 1.93 -2.09 3.85; C6 1.19 -0.58 2.44; C7 1.29 0.83 1.99; H8 2.03 1.43 2.54; C9 -0.11 1.48 1.91; H10 -0.20 2.47 2.36; C11 -1.26 0.58 2.09; H12 -2.22 1.03 2.34; C13 -1.17 -0.85 2.11; H14 -2.06 -1.44 2.33; C15 0.14 -1.47 1.83; H16 0.21 -2.51 2.17; C17 1.46 -1.37 6.86; H18 2.47 -0.97 6.66; H19 1.41 -2.39 6.47; H20 1.34 -1.42 7.95; C21 0.39 -0.50 6.26; C22 -0.84 -1.08 5.83; H23 -1.00 -2.16 5.92; C24 -1.87 -0.26 5.25; H25 -2.79 -0.72 4.89; C26 -1.66 1.14 5.10; H27 -2.42 1.76 4.62; C28 -0.39 1.70 5.42; H29 -0.18 2.75 5.21; C30 0.62 0.89 6.04; H31 1.59 1.32 6.28; O32 3.37 -1.66 1.19; Mo(s) 1.15 1.82 -0.06; Mo(s) 2.11 -0.63 -0.11; Mo(s) -1.50 1.90 -0.18; Mo(s) -0.72 -0.71 -0.20; Mo(s) 0.21 -3.17 -0.21; Mo(s) 4.87 -0.96 -0.13; Mo(s) 3.02 -3.32 -0.10; O(l) -2.77 2.83 1.08; O(l) -3.82 -2.17 1.08; O(l) 1.48 -4.12 1.06"}}, "notes": ["Mo(PhMe)2* is bound differently on the clean face (C to 1 Mo (×3); C to 3 Mo; C to 2 Mo), so the two faces' values are of unlike states.", "Mo(cyclo[C(CH2)CHCHCHCHCH])(PhMe)* is bound differently on the clean face (Mo to 4 Mo; C to 3 Mo; C to 1 Mo (×6); C to 2 Mo (×6)), so the two faces' values are of unlike states.", "Some of the clean face's values are from a cell of another width."], "doubts": ["Some of these results are doubtful; see the notes after them."], "notes_on_the_results": {"doubts": ["Mo(PhMe)2* has no bond to the surface, but a Bader charge of +0.68 e in rev-vdW-DF2. The energy of such a transfer of charge depends on the cell's area, and these functionals tend to overstate it.", "Mo(cyclo[C(CH2)CHCHCHCHCH])(PhMe)* on the clean face has a ring that lies on the slab, and holds its Mo by only one carbon, so it's well on the way to splitting."]}, "run_times": ["a search for a fragment's layers with the learned potential PET-MAD (137 atoms): 3,365 s on 16 vCPUs (AMD EPYC).", "anneals by molecular dynamics, and relaxations with a learned potential, and not DFT (116 atoms): 121 s on one shared H100.", "relaxations with a learned potential, and not DFT (116 atoms): 2 s on one shared H100.", "rev-vdW-DF2 relaxation of a slab in our DFT code, 4 runs (116 atoms): 97 to 156 s each on 16 vCPUs (AMD EPYC).", "rev-vdW-DF2 single point on a slab in our DFT code, with a search for lower electronic states, 2 runs (116 atoms): 69 to 389 s each on 16 vCPUs (AMD EPYC).", "a search for a fragment's poses with the learned potential PET-MAD (131 atoms): 1,387 s on 16 vCPUs (AMD EPYC).", "a search for a step's saddles with the learned potential PET-MAD, 2 runs (132 to 148 atoms): 2,087 to 2,583 s each on 16 vCPUs (AMD EPYC, Intel Xeon).", "a search for a fragment's poses among spectators with the learned potential PET-MAD (147 atoms): 505 s on 16 vCPUs (Intel Xeon).", "rev-vdW-DF2 search for a saddle and its ends in our DFT code, with the learned potential PET-MAD choosing the steps (148 atoms): 9,945 s on 16 vCPUs (Intel Xeon).", "a run of our DFT code that needed more memory, 2 runs (116 to 148 atoms): 295 to 446 s each on 16 vCPUs (AMD EPYC, Intel Xeon).", "rev-vdW-DF2 single point on a slab in our DFT code, with a search for lower electronic states, 2 runs (116 to 148 atoms): 346 to 473 s each on 32 vCPUs (AMD EPYC).", "r²SCAN+rVV10 single point on a slab in our DFT code, with a search for lower electronic states, 2 runs (116 to 148 atoms): 479 to 846 s each on 16 vCPUs (AMD EPYC, Intel Xeon).", "optB88-vdW single point on a slab in our DFT code, with a search for lower electronic states, 2 runs (116 to 148 atoms): 127 to 247 s each on 16 vCPUs (AMD EPYC, Intel Xeon).", "RPBE single point on a slab in our DFT code, with a search for lower electronic states, 2 runs (116 to 148 atoms): 114 to 116 s each on 16 vCPUs (AMD EPYC).", "rev-vdW-DF2 force constants of an adsorbate by finite differences in our DFT code, 6 runs (148 atoms): 1,495 to 5,509 s each on 16 vCPUs (AMD EPYC, Intel Xeon)."]}